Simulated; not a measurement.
{"property": "binding energies and charge levels of a defect pair", "host": "anatase TiO₂", "formula": "TiO2", "space_group": "I4_1/amd", "defect": "Al on a site of Ti next to Mg on a site of Ti", "symbol": "Al_Ti–Mg_Ti", "method": "The defects' values and the gaps are calculated by DFT, and not measured. The main ones are the hybrid HSE06's, with r²SCAN's beside them where those were obtained. The program is the DFT code, a plane-wave PAW code, at 420 eV, with one mean-value k-point in each supercell. In every functional the cell is held at r²SCAN's lattice, and the host's sites and the distances between them are r²SCAN's. At each charge r²SCAN relaxed many starts in the small cell (sites, bonds made or broken, spins and random moves), and the best of those in the main cell. HSE06 then relaxed the best few at the charges that might be stable, with further starts where a carrier might settle on one atom. Charged cells have Kumagai and Oba's correction (Phys. Rev. B 89, 195205), by our own code, with the static permittivity. Band edges are the perfect crystal's in the same functional, a hybrid's from a coarse mesh plus r²SCAN's change to a fine one, and they aren't shifted to the measured gap. As a check of the size, r²SCAN's lowest structures were relaxed again in the large cell. There is no spin–orbit coupling, dispersion term or vibrational energy. Each run's spin is collinear and fixed. Open shells with no net spin were tried only on dangling bonds in a covalent crystal, or where some moments had turned over by themselves. Holes on separate anions were mostly tried only with parallel spins, so their net spin is undecided.", "known_error": "Against 60 measured levels of pairs, most of them in Si and none a deep one in an oxide, this method's HSE06 missed by 0.09 eV on average and by at most 0.42, so close levels or spins may be in the wrong order, and 14 of the 60 came out metastable or at or beyond a band's edge. Against 18 measured binding energies HSE06 missed by 0.21 eV on average and by at most 0.74, nearly always binding too strongly. Other functionals' values weren't checked against measurements. Levels in wide-gap oxides and nitrides are probably less sure, since they move with the share of exact exchange. The large cell moved about 95% of r²SCAN's levels and bindings by 0.09 eV or less, though it tends to move a layered host's further. Searching 61 defects again, with three times the random moves, found a lower state in HSE06 for 5 of them, by 0.2 to 0.5 eV, and at 7 of 183 stable charges.", "definitions": "The two parts are nearest neighbours of their kinds of site, and an interstitial lies beside its partner or on an atom beside it. A binding energy is the separate parts' energy less the pair's, so it's positive where they attract. At a fixed charge the parts share it in the cheapest way that their counted states allow, which may leave a hole (h⁺) or an electron (e⁻) to the crystal. At a given Fermi level each has its own stable charge, and electrons come and go at that level. A neutral defect is the lowest of its neutral state and its charged ones with their carriers given to the crystal, at the band's edge or self-trapped. Each charge has the lowest sites, shape and spin that were found for it, so a level may join states on unlike sites. Levels are thermodynamic. Stable charges, structures and unlabelled values are HSE06's. A level at or just beyond an edge is of a localised state, and may lie inside the real gap, above all where HSE06's is too narrow. Another functional's values are for the same charges, from its own valence band, and may lie outside its own gap. They're left out where no such state was obtained in it, or its lowest isn't counted. A state isn't counted if a carrier has over 30% of its weight spread on the far half of the atoms, so shallow, hydrogen-like levels are missing, and such a donor or acceptor shows as charged across the gap. Nor is one in which the host breaks down at an extreme charge, by joining its anions with more holes than the parts bring or by further atoms leaving their sites, though most that have a milder charge's shape do count, as do most pairs with v_O at +2. Such states weren't searched in full. A state's energy is its cell's less the perfect cell's, with its electrons exchanged at the valence band's top and no reservoir for its atoms. Its nearest atoms are in Å from its middle. An atom's moment is the spin in its share of the cell, which can be a neighbour's dangling bond's. A small v is a vacancy.", "notes_with_values_in_HSE06_unless_they_name_another_method": ["Some of these results are doubtful; see the notes after them."], "band_gap_eV": {"HSE06": 3.65, "r2SCAN": 2.53}, "binding_energies": {"at_fixed_charge": [{"reaction": "Al_Ti(0) + Mg_Ti(+1) → Al_Ti–Mg_Ti(+1)", "doubt": "Undecided, since in HSE06 it would move by -0.8 eV with the rearranged states that aren't counted.", "binding_eV": {"HSE06": 1.55, "r2SCAN": 0.76}}, {"reaction": "Al_Ti(-1) + Mg_Ti(+1) → Al_Ti–Mg_Ti(0)", "doubt": "Undecided, since in HSE06 it would move by -0.8 eV with the rearranged states that aren't counted.", "binding_eV": {"HSE06": 1.38, "r2SCAN": 1.25, "r2SCAN_in_the_large_cell": 1.27}}, {"reaction": "Al_Ti(-1) + Mg_Ti(-2) → Al_Ti–Mg_Ti(-3)", "binding_eV": {"HSE06": -0.14, "r2SCAN": -0.16, "r2SCAN_in_the_large_cell": -0.19}}], "by_fermi_level_in_HSE06": [{"fermi_level": "the host's own trapped hole's", "reaction": "Al_Ti(+1) + Mg_Ti(+2) + 2 e⁻ → Al_Ti–Mg_Ti(+1)", "doubt": "Undecided, since in HSE06 it would move by -3.2 eV with the rearranged states that aren't counted.", "binding_eV": {"HSE06": 1.4}}, {"fermi_level": "mid-gap", "reaction": "Al_Ti(-1) + Mg_Ti(-2) → Al_Ti–Mg_Ti(-3)", "binding_eV": {"HSE06": -0.14}}, {"fermi_level": "the conduction band's bottom", "reaction": "Al_Ti(-1) + Mg_Ti(-2) → Al_Ti–Mg_Ti(-3)", "binding_eV": {"HSE06": -0.14}}], "between_neutral_defects_in_HSE06": {"binding_eV": {"HSE06": 1.43}, "with_their_carriers_in_the_crystal": []}}, "stable_charges_in_HSE06": [1, 0, -3], "charge_transition_levels": [{"transition": "(+1/0)", "above_valence_band_eV": {"HSE06": 0.92, "r2SCAN": -0.39}, "below_conduction_band_in_HSE06_eV": 2.73}, {"transition": "(0/-3)", "above_valence_band_eV": {"HSE06": 1.51, "r2SCAN": 0.67, "r2SCAN_in_the_large_cell": 0.7}, "below_conduction_band_in_HSE06_eV": 2.14}], "levels_of_metastable_charges_between": [{"transition": "(0/-1)", "above_valence_band_eV": {"HSE06": 1.7, "r2SCAN": 0.92}, "below_conduction_band_in_HSE06_eV": 1.95}, {"transition": "(-1/-2)", "above_valence_band_eV": {"HSE06": 1.71, "r2SCAN": 0.67}, "below_conduction_band_in_HSE06_eV": 1.94}, {"transition": "(-2/-3)", "above_valence_band_eV": {"HSE06": 1.13, "r2SCAN": 0.44}, "below_conduction_band_in_HSE06_eV": 2.52}], "parts_alone": {"Al_Ti": {"stable_charges_in_HSE06": [1, 0, -1], "charge_transition_levels": [{"transition": "(+1/0)", "above_valence_band_eV": {"HSE06": 0.61, "r2SCAN": -0.02, "r2SCAN_in_the_large_cell": -0.02}, "below_conduction_band_in_HSE06_eV": 3.04}, {"transition": "(0/-1)", "above_valence_band_eV": {"HSE06": 0.74, "r2SCAN": 0.1, "r2SCAN_in_the_large_cell": 0.11}, "below_conduction_band_in_HSE06_eV": 2.9}]}, "Mg_Ti": {"stable_charges_in_HSE06": [2, 1, 0, -2], "charge_transition_levels": [{"transition": "(+2/+1)", "above_valence_band_eV": {"HSE06": 0.56, "r2SCAN": -0.06}, "below_conduction_band_in_HSE06_eV": 3.09}, {"transition": "(+1/0)", "above_valence_band_eV": {"HSE06": 0.79, "r2SCAN": 0.1, "r2SCAN_in_the_large_cell": 0.11}, "below_conduction_band_in_HSE06_eV": 2.86}, {"transition": "(0/-2)", "above_valence_band_eV": {"HSE06": 1.11, "r2SCAN": 0.26, "r2SCAN_in_the_large_cell": 0.27}, "below_conduction_band_in_HSE06_eV": 2.54}], "levels_of_metastable_charges_between": [{"transition": "(0/-1)", "above_valence_band_eV": {"HSE06": 1.3, "r2SCAN": 0.29, "r2SCAN_in_the_large_cell": 0.29}, "below_conduction_band_in_HSE06_eV": 2.35}, {"transition": "(-1/-2)", "above_valence_band_eV": {"HSE06": 0.93, "r2SCAN": 0.23, "r2SCAN_in_the_large_cell": 0.24}, "below_conduction_band_in_HSE06_eV": 2.72}]}}, "states": [{"method": "HSE06", "charge": 1, "stable_for_fermi_levels_eV": [0.0, 0.92], "net_spin_μB": 2, "structure": "One O lies between the sites, with 1 O at 1.30 Å, 1 Al at 1.90 Å and 1 Mg at 2.06 Å. One Mg lies 0.41 Å from a 6-fold site of Ti, with 6 O at 1.92 to 2.16 Å. One Al lies 0.50 Å from a 6-fold site of Ti, with 5 O at 1.76 to 1.90 Å. A 3-fold site of O is empty, 1.43 Å from the O, 2.27 Å from the Mg and 2.39 Å from the Al. Its largest moments, in μB, are 0.89 on O, 0.55 on O and 0.43 on O.", "energy_eV": {"HSE06": 2543.443}, "of_which_Kumagai_Oba_correction_eV": -0.079, "nearest_atoms": ["O 0.00 -0.39 -0.23", "Mg 0.00 1.09 -1.66", "Al 0.00 -1.50 1.31", "O 0.00 -1.05 -1.36", "O 0.00 -3.05 0.47", "O 0.00 -1.18 3.07", "O 1.83 -1.16 1.45", "O -1.82 -1.16 1.45", "O 0.00 2.79 -0.77", "O -1.96 0.85 -1.95", "O 1.97 0.85 -1.94", "O 0.00 0.85 -3.70", "Ti 0.00 3.03 1.06"]}, {"method": "HSE06", "charge": 0, "stable_for_fermi_levels_eV": [0.92, 1.51], "net_spin_μB": 1, "structure": "One O lies between the sites, with 1 O at 1.30 Å, 1 Al at 1.88 Å and 1 Mg at 2.06 Å. One Mg lies 0.38 Å from a 6-fold site of Ti, with 6 O at 1.92 to 2.17 Å. One Al lies 0.52 Å from a 6-fold site of Ti, with 5 O at 1.76 to 1.88 Å. A 3-fold site of O is empty, 1.41 Å from the O, 2.24 Å from the Mg and 2.41 Å from the Al. Its largest moments, in μB, are 0.54 on O and 0.42 on O.", "energy_eV": {"HSE06": 2544.359}, "of_which_Kumagai_Oba_correction_eV": 0, "nearest_atoms": ["O 0.00 -0.38 -0.22", "Mg 0.00 1.09 -1.65", "Al 0.00 -1.50 1.30", "O 0.00 -1.05 -1.34", "O 0.00 -3.05 0.46", "O 0.01 -1.18 3.06", "O 1.83 -1.17 1.44", "O -1.83 -1.17 1.45", "O 0.00 2.80 -0.79", "O -1.94 0.86 -1.93", "O 1.95 0.86 -1.93", "O 0.00 0.87 -3.63", "Ti 0.00 3.04 1.05"], "next_state_found": {"method": "HSE06", "higher_by_eV": {"HSE06": 0.17}, "net_spin_μB": 1, "structure": "One O lies between the sites, with 1 O at 1.30 Å, 1 Al at 1.93 Å and 1 Ti at 2.11 Å. One Mg lies on a 6-fold site of Ti, with 5 O at 1.91 to 2.05 Å. One Al lies 0.53 Å from a 6-fold site of Ti, with 5 O at 1.76 to 1.93 Å. A 3-fold site of O is empty, 1.38 Å from the O, 2.17 Å from the Mg and 2.41 Å from the Al. Its largest moments, in μB, are 0.54 on O and 0.42 on O."}}, {"method": "HSE06", "charge": -1, "stable_for_fermi_levels_eV": null, "net_spin_μB": 0, "structure": "One O lies between the sites, with 1 O at 1.44 Å, 1 Al at 1.83 Å and 1 Ti at 1.95 Å. One Mg lies on a 6-fold site of Ti, with 5 O at 1.93 to 2.06 Å. One Al lies 0.42 Å from a 6-fold site of Ti, with 5 O at 1.77 to 1.89 Å. A 3-fold site of O is empty, 1.23 Å from the O, 2.12 Å from the Mg and 2.30 Å from the Al.", "energy_eV": {"HSE06": 2546.054}, "of_which_Kumagai_Oba_correction_eV": 0.142}, {"method": "HSE06", "charge": -2, "stable_for_fermi_levels_eV": null, "net_spin_μB": 1, "structure": "One Al lies on a 6-fold site of Ti, with 6 O at 1.86 to 1.95 Å. One Mg lies on a 6-fold site of Ti, with 6 O at 2.01 to 2.21 Å. Those two atoms are 3.09 Å apart. Its largest moments, in μB, are 0.90 on O.", "energy_eV": {"HSE06": 2547.762}, "of_which_Kumagai_Oba_correction_eV": 0.348}, {"method": "HSE06", "charge": -3, "stable_for_fermi_levels_eV": [1.51, 3.65], "net_spin_μB": 0, "structure": "One Al lies on a 6-fold site of Ti, with 6 O at 1.88 to 1.93 Å. One Mg lies on a 6-fold site of Ti, with 6 O at 1.99 to 2.13 Å. Those two atoms are 3.01 Å apart.", "energy_eV": {"HSE06": 2548.889}, "of_which_Kumagai_Oba_correction_eV": 0.589, "nearest_atoms": ["Al 0.00 -0.93 -1.18", "Mg 0.00 0.93 1.18", "O 0.00 -1.01 0.69", "O 0.00 0.94 -0.94", "O 1.88 -0.94 -1.57", "O 0.00 -2.82 -0.85", "O -1.88 -0.94 -1.57", "O 0.00 -0.94 -3.11", "O -1.96 0.97 1.68", "O 1.96 0.97 1.69", "O 0.00 2.91 0.74", "O 0.00 0.96 3.31"], "next_state_found": {"method": "HSE06", "higher_by_eV": {"HSE06": 0.12}, "net_spin_μB": 0, "structure": "One Al lies on a 6-fold site of Ti, with 6 O at 1.85 to 1.95 Å. One Mg lies on a 6-fold site of Ti, with 6 O at 2.01 to 2.11 Å. Those two atoms are 3.75 Å apart."}}], "search": {"charges_tried": [-5, -4, -3, -2, -1, 0, 1], "r2SCAN_relaxations_in_the_small_cell": 303, "r2SCAN_relaxations_in_the_main_cell": 27, "HSE06_relaxations": 34}, "host_crystal": {"lattice": "relaxed in r²SCAN", "primitive_cell_Å": ["-3.7778 0.0000 0.0000", "0.0000 -3.7778 0.0000", "1.8889 1.8889 4.7916"], "atoms_Å": ["Ti 0.0000 -0.9445 1.1979", "Ti -1.8889 -0.9445 3.5937", "O 0.0000 -2.8334 0.7885", "O -1.8889 0.9445 4.0031", "O 0.0000 -0.9445 3.1843", "O -1.8889 -0.9445 1.6073"], "static_permittivity_in_r2SCAN_xx_yy_zz": [57.0, 57.0, 27.0], "supercells": {"small": {"atoms": 72, "nearest_image_Å": 9.6}, "main": {"atoms": 162, "nearest_image_Å": 12.8, "matrix": [[2, -1, 2], [1, -2, -2], [4, 1, 1]], "k_point": [0.23, -0.23, -0.208]}, "large": {"atoms": 324, "nearest_image_Å": 16.5}}}, "notes_on_the_results": {"notes_with_values_in_HSE06_unless_they_name_another_method": ["Al_Ti–Mg_Ti(+1) has more of the host's atoms off their sites than at -3, so its further carriers may be held by the rearranged host as much as by the defect.", "Al_Ti–Mg_Ti(+1) wasn't searched in full, and its shape wasn't carried to further charges.", "Al_Ti–Mg_Ti(0) has more of the host's atoms off their sites than at -3, so its further carriers may be held by the rearranged host as much as by the defect.", "Al_Ti(+1) has a state in which atoms of the host have joined or left their sites to take the further holes, which isn't counted. It would lie under the less positive charges for a Fermi level below 1.10 eV. The state that is given lies 0.86 eV above it.", "Al_Ti(+2) has a state in which atoms of the host have joined or left their sites to take the further holes, which isn't counted. It would lie under the less positive charges for a Fermi level below 1.19 eV.", "Mg_Ti(+2) has more bonds between the host's anions than at -2, so its further holes may be held by the rearranged host as much as by the defect.", "Mg_Ti(+1) has more bonds between the host's anions than at -2, so its further holes may be held by the rearranged host as much as by the defect.", "Mg_Ti(+1) has a state in which atoms of the host have joined or left their sites to take the further holes, which isn't counted. It would lie under the less positive charges for a Fermi level below 1.26 eV. The state that is given lies 0.76 eV above it.", "Mg_Ti(+2) has a state in which atoms of the host have joined or left their sites to take the further holes, which isn't counted. It would lie under the less positive charges for a Fermi level below 1.14 eV. The state that is given lies 1.00 eV above it.", "Mg_Ti(+3) has a state in which atoms of the host have joined or left their sites to take the further holes, which isn't counted. It would lie under the less positive charges for a Fermi level below 1.11 eV.", "Mg_Ti(+4) has a state in which atoms of the host have joined or left their sites to take the further holes, which isn't counted. It would lie under the less positive charges for a Fermi level below 0.94 eV.", "In HSE06 the host traps a hole by itself, 0.51 eV from the band's edge, so a further one that a defect holds no more than 0.05 eV deeper isn't counted."]}, "run_times": ["search of many r²SCAN relaxations, four at a time, in the small cell, 10 runs (72 atoms): 314 to 2,057 s each on 16 vCPUs (AMD EPYC, Intel Xeon).", "r²SCAN relaxation, in the main cell, 28 runs: 55 to 342 s each on 8 vCPUs (AMD EPYC, Intel Xeon).", "HSE06 band edges, in the primitive cell (6 atoms): 9 s on 32 vCPUs (AMD EPYC).", "r²SCAN band edges, in the primitive cell, 2 runs (6 atoms): 6 to 23 s each on 32 vCPUs (AMD EPYC).", "HSE06 relaxation, in the main cell, 35 runs: 6 to 30 s each on one H100.", "r²SCAN relaxation, in the large cell, 3 runs: 5 to 13 s each on one H100."]}